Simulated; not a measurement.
{"formula": "SrAlO(BO3)", "space_group": "Pccn", "property": "surface energy and band edges", "of": {"face": "(1 1 0)", "termination": "O, with O at 0.64 Å beneath it as cut"}, "method": {"name": "r²SCAN on a slab, with HSE06 for the band edges that are marked so", "program": "dft", "known_error": "In our tests on ten faces, ionisation energies were on average 0.4 eV off in HSE06 and 0.8 in r²SCAN, and up to 1.1 and 1.7 too low (MgO), and seven faces' affinities 0.3 and 0.4 eV off on average, and up to 0.9 and 1.2; the surface energy is untested."}, "notes": ["The band edges are the crystal's own, and leave out the face's states in the gap.", "The cut isn't flat, but goes round some atoms.", "The cut breaks 4.1 B–O (1.36 Å) and 4.1 Sr–O (2.53 Å) bonds per nm², for the two new faces together.", "The slab is bare and stoichiometric. A learned potential (PET-OMat) chose its cut and starting positions, from which r²SCAN relaxed it, with its middle held. A reconstruction may have been missed.", "The remaining notes are on the crystal's structure and ground state.", "The gap in r²SCAN is typically 20 to 30% too narrow, by our tests."], "caution": "Some of these results are doubtful; see the notes after them.", "values": {"surface_energy_J_per_m2": 0.68, "ionisation_energy_eV": 7.42, "electron_affinity_eV": 2.46, "ionisation_energy_hse06_eV": 8.25, "electron_affinity_hse06_eV": 2.2, "gap_at_face_eV": 4.46, "filled_surface_states_above_valence_top_eV": 0.49, "tensile_surface_stress_averaged_over_directions_N_per_m": 0.3, "outer_atoms_move_out_from_slab_middle_A": {"O": -0.64}}, "structure": {"cell": {"a": 8.894, "b": 14.256, "c": 5.799}, "sites": [["Sr", "8e", 0.081, 0.1508, 0.2102], ["Al", "8e", 0.2091, 0.5712, 0.6282], ["B", "8e", 0.0977, 0.0873, 0.7136], ["O", "8e", 0.0262, 0.5384, 0.7188], ["O", "8e", 0.1164, 0.1801, 0.7629], ["O", "8e", 0.1965, 0.6244, 0.3571], ["O", "8e", 0.2093, 0.0429, 0.5856]], "relaxed_in": "r²SCAN", "starting_structure": "a calculated one from the Materials Project", "slab": {"atoms": 168, "thickness_A": 22.6, "surface_cell": {"a": 5.8, "b": 16.8, "gamma": 90.0}}}, "ground_state": {"method": "r²SCAN", "program": "dft", "energy_above_hull_meV_per_atom": 70, "magnetic_order": "none"}, "notes_on_the_results": {"notes": ["Relaxing forms new B–O bonds of 1.40 Å in place of severed ones.", "It moves O atoms by up to 1.7 Å, so the values are of a face that has rearranged, and may no longer end as it was cut.", "The surface energy isn't converged with thickness: a thinner slab gives 0.76 J/m².", "The surface stress isn't converged with thickness: a thinner slab gives 0.7 N/m.", "Another cut of this face gives 0.68 J/m².", "The remaining notes are on the crystal's structure and ground state.", "The crystal's relaxation moved far from the starting structure.", "Another structure of this formula, one from OQMD in space group Pccn too but with its atoms arranged differently, lies 69 meV per atom below the crystal."]}, "run_times": {"this_property": ["The learned potential PET-OMat, first guess at the structure, which DFT may not use (56 atoms): 19 s on 4 vCPUs (AMD EPYC).", "The learned potential PET-OMat, screening and relaxations of candidate slabs, 4 runs: from 4.2 min (at most 128 atoms, 1 face) to 25 min (at most 200 atoms, 6 faces) on 16 vCPUs (AMD EPYC), summing to 54 min.", "r²SCAN relaxation in a fixed cell, 8 runs (cell with vacuum): from 18 s (56 atoms, 6 k-points, 5 steps) to 2.6 min (168 atoms, 6 k-points, 13 steps) on 16 vCPUs (AMD EPYC), summing to 7.6 min.", "r²SCAN single point, 13 runs: from 13 s (56 atoms, 24 k-points) to 2.1 min (168 atoms, 8 k-points, cell with vacuum) on 16 vCPUs, summing to 10 min.", "r²SCAN single point (56 atoms, 6 k-points, cell with vacuum): 25 s on 4 vCPUs (AMD EPYC).", "r²SCAN single point with band energies, 5 runs: from 9 s (56 atoms, 18 k-points, bands at 1 k-point) to 4.3 min (168 atoms, 8 k-points, bands at 18 k-points, cell with vacuum) on 16 vCPUs (AMD EPYC), summing to 14 min.", "r²SCAN single point with band energies (56 atoms, 8 k-points, bands at 1 k-point): 22 s on 4 vCPUs (AMD EPYC).", "HSE06 single point with band energies (56 atoms, 8 k-points, bands at 1 k-point): 29 s on 32 vCPUs (AMD EPYC).", "HSE06 single point, 3 runs (cell with vacuum): from 72 s (56 atoms, 6 k-points) to 2.4 min (112 atoms, 3 k-points) on 16 vCPUs (AMD EPYC), summing to 5.9 min.", "Together these used 25 vCPU-hours.", "These runs were for 4 cuts of its faces together."]}}